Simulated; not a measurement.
{"formula": "LaRh2As2", "space_group": "P4/nmm", "property": "plasma frequency and Fermi velocity", "method": {"name": "r²SCAN", "program": "The DFT code and BoltzTraP2 26.3.1", "known_error": "In our tests on 28 metals, its plasma frequencies missed the measured ones by 13% in the median and were mostly too high, most of all in the magnets Fe and FeSn, at 1.7 and 2.6 times the measured."}, "notes": ["BoltzTraP2 interpolated the bands from 396 irreducible k-points. The sums over the Fermi surface are at 300 K, without spin–orbit coupling. The plasma frequency is Drude's, unscreened. All electrons are taken to have one mean free path λ, which isn't calculated. Correlations that make electrons heavier are left out.", "These are the figures of the magnetic order that is given, and can change much with that order."], "caution": "The crystal's structure or ground state is in some doubt; see the notes after the results.", "values": {"plasma_frequency_eV": 3.17, "rms_fermi_velocity_1e5_m_per_s": 3.64, "resistivity_times_mean_free_path_1e-16_ohm_m2": 19.3, "lowest_plasma_frequency_eV": 1.84, "highest_plasma_frequency_eV": 3.66, "resistivity_times_mean_free_path_along_best_axis_1e-16_ohm_m2": 14.8, "resistivity_times_mean_free_path_along_worst_axis_1e-16_ohm_m2": 49.1}, "structure": {"origin_choice": 2, "cell": {"a": 4.348, "c": 9.859}, "sites": [["La", "2c", 0.25, 0.25, 0.2553], ["Rh", "2a", 0.75, 0.25, 0], ["Rh", "2c", 0.25, 0.25, 0.6156], ["As", "2b", 0.75, 0.25, 0.5], ["As", "2c", 0.25, 0.25, 0.8662]], "relaxed_in": "r²SCAN", "starting_structure": "a calculated one from the Materials Project"}, "ground_state": {"method": "r²SCAN", "program": "dft", "energy_above_hull_meV_per_atom": 0, "magnetic_order": "antiferromagnetic", "kind_of_order_is_decided_in_this_method": false}, "notes_on_the_results": {"notes": ["The plasma frequency is 3.66 eV in the ab plane and 1.84 along c, with a root mean square of 3.17. On their own k-mesh, these sums have 0.54 states per eV and atom at the Fermi level.", "The resistivity times λ is 14.8 × 10⁻¹⁶ Ω m² in the ab plane and 49.1 along c, with a harmonic mean of 19.3.", "The remaining notes are on the crystal's structure and ground state.", "The magnetic order is undecided, since the lowest states are too close to rank with confidence. DFT often gives a metal weak moments that the real one lacks, so this one's may not be real.", "The ground state leaves out spin–orbit coupling, which is strong on Rh, and can change or remove the moments, and with them the order and any gap."]}, "run_times": {"this_property": ["r²SCAN single point with band energies, 8 runs (20 atoms, 256 k-points, spin-polarised): from 36 s (bands at 40 k-points) to 2.1 min (bands at 320 k-points) on 16 vCPUs (AMD EPYC), summing to 11 min.", "BoltzTraP2, band interpolation and Boltzmann transport, 4 runs (20 atoms): from 5 s (26 bands, 40 irreducible k-points) to 9 s (26 bands, 396 irreducible k-points) on 4 vCPUs (AMD EPYC), summing to 28 s.", "Together these used 3.0 vCPU-hours."]}}